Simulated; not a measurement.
{"formula": "Rb2CdCl4", "space_group": "I4/mmm", "property": "point defect", "of": {"defect": "Rb on Cd's site"}, "method": {"name": "r²SCAN+rVV10 supercell at one k-point, searched from several starting structures in PBEsol, corrected for its size, and set against HSE06's band edges", "program": "VASP 6.6.1, with our DFT code for the band edges and the permittivity, and pydefect 0.10.1 for the correction"}, "notes": ["Charges from +1 to −1 were calculated, in a supercell of 56 atoms whose images lie 10.3 Å apart. There, at one mean-value k-point, away from Γ, VASP relaxed ten defect structures with PBEsol, and then, with r²SCAN+rVV10, the best at each charge that the defect held. A relaxation stops, often at its first step in the second functional, once it is predicted to gain under 4 meV more in the first or 8 meV in the second, and that gain is counted. One that runs out of steps may have up to 50 meV left. The size correction (after Kumagai and Oba) uses a static permittivity of 5.1 to 11.2 by axis.", "This Rb has no valence electron left to give once the defect's charge is −1, so at +1 the further holes are on the host's atoms. Only the nearest neighbours are listed, so longer bonds may be left out.", "The remaining notes are on the crystal's structure and ground state.", "The gap of a halide in r²SCAN+rVV10 is typically 25 to 35% too narrow, by our tests."], "caution": "Some of these results are doubtful; see the notes after them.", "values": {"stable_charges": null, "transition_levels": null, "formation_energy_with_fermi_level_at_valence_band_top_eV": null, "formation_energy_with_fermi_level_in_mid_gap_eV": null}, "structure": {"cell": {"a": 5.17, "c": 16.116}, "sites": [["Rb", "4e", 0, 0, 0.3605], ["Cd", "2a", 0, 0, 0], ["Cl", "4c", 0, 0.5, 0], ["Cl", "4e", 0, 0, 0.1613]], "relaxed_in": "r²SCAN+rVV10", "starting_structure": "a calculated one from the Materials Project"}, "ground_state": {"method": "r²SCAN+rVV10", "program": "our DFT code", "energy_above_hull_meV_per_atom": 16, "magnetic_order": "none"}, "notes_on_the_results": {"notes": ["The band edges are HSE06's, by our DFT code, 4.6 eV apart. Aligned by the mean electrostatic potential, HSE06's valence-band top lies 0.51 eV below r²SCAN+rVV10's, and its conduction-band bottom 0.25 eV above r²SCAN+rVV10's, whose gap is 3.82 eV with the supercell's settings. Unless it is said below, a deep level stays put while those edges move, so its depth changes by that edge's shift.", "The defect's levels aren't settled, since at a charge of −1 the whole cell rearranged. Started from the same rearrangement, the perfect supercell gains nothing that matters in PBEsol, so the rearrangement is the defect's own, and reaches too far for this cell.", "The study goes on without counting those runs of the defect, so none of the numbers below is settled. As the Fermi level rises through the gap, the defect's charge goes from +1 to −1. (+1/−1) lies 1.43 eV above the valence-band top and 3.15 eV below the conduction-band bottom. It takes more than one electron at once (negative U), and there the charge 0 lies 0.11 eV higher.", "At a charge of −1, it has 6 Cl at 2.83 to 3.05 Å, where Cd had 6 Cl at 2.59 Å, and 4 Cl atoms have moved 0.7 to 0.8 Å off their sites. At a charge of +1, it has 7 Cl at 3.08 to 3.60 Å, where Cd had 6 Cl at 2.59 Å (of which 1 Cl is now 4.07 Å away), and lies 1.8 Å off the site, and one Cl atom has moved 3.0 Å off its site, and two Cl have formed a bond of 2.28 Å.", "Formation energy, not settled: 1.82 eV with the Fermi level in mid-gap (1.26 eV at the valence-band top and −0.47 eV at the conduction-band bottom), under the conditions of growth that favour the defect most, with chemical potentials, counted from the elements at 0 K, of −3.42 eV for Rb and −2.12 eV for Cd, in equilibrium with Cl₂ gas at 1000 K and 1 bar, solid Rb₄CdCl₆ from the Materials Project and solid RbCdCl₃ from the Materials Project. Under the conditions that favour it least, it costs 1.06 eV more. Where the energy is below zero, the defect would form until it had moved the Fermi level. These energies put the crystal 16 meV per atom above its competing phases of other formulas, which is within the functional's error, so it is taken as level with them, which narrows the chemical potentials' range or fixes them.", "At a charge of 0 the defect can capture an electron from the conduction-band bottom, which frees 3.27 eV. Its luminescence isn't settled, since its levels aren't, so these numbers are only for information. The atoms then move, by 14.4 amu^½ Å in mass-weighted distance, and give 1.85 eV to phonons, so the emission peaks at 1.42 eV. Of that relaxation, 0.39 eV is the correction for the cell's size, mostly for the ions' polarisation beyond it. The motion and its forces are only those within the cell. By the forces that set off that motion, the phonons' mean energy is 25 meV, and so the Huang–Rhys factor is 75. That makes the band 0.50 eV wide at half its height in the cold, and 0.75 eV at 300 K. The two states' parabolas cross 0.27 eV up, which is the classical barrier to capture without light. Any error in HSE06's gap passes into these energies. This capture is at the level (0/−1), 1.32 eV above the valence-band top and 3.27 eV below the conduction-band bottom. That isn't among the levels above, since the state at a charge of 0 misses being stable by 0.11 eV where it comes nearest. In that state, with one unpaired electron and 91% of the atoms' spin on two Cl, it has 6 Cl at 2.86 to 3.27 Å, where Cd had 6 Cl at 2.59 Å, and lies 0.7 Å off the site, and one Cl atom has moved 2.0 Å away from the defect's site.", "At a charge of +1, 0 and −1 at least one starting structure didn't settle, or rearranged the whole cell, and is left out.", "These further numbers aren't settled. Another state at a charge of −1 isn't counted, since the whole cell rearranged. If it is counted, then by r²SCAN+rVV10's own states, at +1, 0 and −1, (+1/−1) lies 1.22 eV above the valence-band top. The formation energy in mid-gap is then 1.41 eV, under the conditions of growth that favour the defect most.", "The remaining notes are on the crystal's structure and ground state.", "Learned potentials relaxed some other structures of this formula and put them higher, and DFT didn't calculate them, so one may still be lower."], "on_the_method": {"known_error": "This sort of defect wasn't checked systematically, but donors' levels deeper than 0.1 eV were 0.4 eV from measured ones on average, and anion vacancies' 0.6 eV; formation energies were 0.5 eV off for Schottky and Frenkel pairs, nearly all in halides, and a like calculation of neutral oxygen vacancies was 0.8 eV off."}}, "run_times": {"this_property": ["Our DFT code, r²SCAN single point, 2 runs (7 atoms): 6 s (75 k-points) and 11 s (200 k-points) on 4 vCPUs (AMD EPYC).", "Our DFT code, r²SCAN single point with band energies, 2 runs (7 atoms, 75 k-points): 8 s (bands at 14 k-points) and 11 s (bands at 50 k-points) on 4 vCPUs (AMD EPYC).", "Our DFT code, HSE06 single point with band energies (7 atoms, 32 k-points, bands at 2 k-points): 21 s on 16 vCPUs (AMD EPYC).", "Our DFT code, r²SCAN single point with band energies (7 atoms, 147 k-points, bands at 4 k-points): 11 s on 4 vCPUs (AMD EPYC).", "Our DFT code, r²SCAN DFPT Γ-point phonons, permittivity and Born charges with their ground state (7 atoms, 75 k-points, further k-points of its own for the field's response): 26 s on 16 vCPUs (AMD EPYC).", "pydefect, finite-size charge corrections, 13 runs: 2 to 3 s each on 4 vCPUs, summing to 27 s.", "Its runs, timed or not, include those on the perfect crystal, and any on an element, but not those behind its hull of competing phases."]}}